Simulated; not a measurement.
{"material": "amorphous Ta₀.₇Y₀.₃O₂.₂ on Ge", "family": "amorphous insulators on silicon, germanium and other cubic channels", "design": {"channel": "Ge", "host": "Ta", "guest": "Y", "share": 0.3, "nitrogen": 0}, "what": "one cell of amorphous Ta₀.₇Y₀.₃O₂.₂", "formula": "Ta21Y9O66", "method": "Quenched from the melt with the learned potential PET-MAD, which also gave the vibrations, and relaxed with its cell in r²SCAN (our DFT code). The gap with vibrations is from one snapshot, so its difference from the gap at rest is noisy. A gap is at Γ. It passes over one filled level for every 20 anions, and up to as many empty ones that are spread over fewer than ten atoms. The optical permittivity is from r²SCAN in VASP.", "check_against_measurements": {"summary": "This method failed its check, against internal photoemission from one group on 12 channels and photoemission from seven groups on silicon. Between channels, a change in the insulator's conduction edge over the channel's valence edge was 0.68 eV off (root mean square), where 0.5 was allowed and predicting no change gives 0.70. A change of insulator was 0.69 eV off for electrons, against 0.64, and 0.87 for holes, against 0.92. Without silica, both were about twice as far off as predicting no change. Against internal photoemission, the conduction edges of insulators other than silica lay 0.5 eV too low on silicon, on average, and 0.5 eV too high on germanium. Barriers for holes were 0.7 eV too high on average, and Al₂O₃'s and HfO₂'s on silicon 0.9 to 2.3 eV too high. Nine of the alloy channels weren't compared, SiGe among them. The channel's gap, which the barrier for electrons subtracts, is unchecked, as are the density, the permittivity and the bonds.", "properties": {}}, "caveats": ["By our own rule, a cell is partly crystallised if its cations' strongest Bragg peak is over half a perfect crystal's. Glassy ones have 0.15 to 0.4 of it, and some lie between.", "The hybrid's gaps of these glasses can miss those of real films by about 2 eV either way. Silica's is 9.9 eV against a measured 8.9 (Afanas'ev and Stesmans, 2000)."], "quench_ps": 13.8, "partly_crystallised": false, "density_g_cm3": 6.8, "optical_permittivity_zz": 3.925, "gap_ev": {"r2scan": 4.121, "hse06": 5.206, "dielectric_dependent_pbe0": 6.021, "dielectric_dependent_pbe0_with_vibrations": 5.848}, "cations": {"Ta": {"anions_around": 5.857, "median_bond_angstrom": 1.981}, "Y": {"anions_around": 7.0, "median_bond_angstrom": 2.316}}, "largest_force_left_ev_angstrom": 0.051, "structure_from_learned_potential": {"lattice_angstrom": [[11.18, 0.0, 0.0], [0.0, 11.18, 0.0], [0.0, 0.0, 11.18]], "sites_fractional": [["O", 0.6271, 0.4199, 0.2146], ["O", 0.9897, 0.8625, 0.4919], ["Ta", 0.7661, 0.9319, 0.1399], ["Ta", 0.1226, 0.9946, 0.899], ["O", 0.7965, 0.9898, 0.6552], ["O", 0.1073, 0.3308, 0.0994], ["O", 0.7861, 0.569, 0.1122], ["O", 0.8027, 0.4018, 0.5365], ["Ta", 0.6798, 0.2558, 0.1562], ["Ta", 0.3355, 0.1945, 0.8659], ["O", 0.235, 0.2826, 0.3604], ["Y", 0.9407, 0.458, 0.0294], ["O", 0.2847, 0.9045, 0.5292], ["Ta", 0.0052, 0.6994, 0.2067], ["O", 0.9898, 0.4966, 0.6846], ["O", 0.3038, 0.0142, 0.1199], ["Ta", 0.3696, 0.3952, 0.6357], ["O", 0.8586, 0.556, 0.8828], ["O", 0.0153, 0.5162, 0.2092], ["O", 0.1815, 0.6885, 0.1553], ["Y", 0.9024, 0.1296, 0.7288], ["O", 0.9559, 0.6566, 0.3788], ["O", 0.961, 0.0528, 0.9], ["Ta", 0.6312, 0.5795, 0.1931], ["Y", 0.4927, 0.0172, 0.1534], ["O", 0.0851, 0.8568, 0.2559], ["Ta", 0.0791, 0.3851, 0.7713], ["O", 0.1172, 0.0712, 0.4819], ["O", 0.4615, 0.5996, 0.2149], ["O", 0.0338, 0.3816, 0.4408], ["O", 0.6067, 0.6486, 0.0289], ["O", 0.9557, 0.6944, 0.0504], ["Ta", 0.6581, 0.9752, 0.5683], ["Ta", 0.6037, 0.2823, 0.8434], ["Y", 0.5014, 0.6177, 0.8471], ["O", 0.202, 0.85, 0.9594], ["O", 0.7676, 0.9098, 0.4339], ["Ta", 0.4547, 0.9304, 0.8348], ["O", 0.6291, 0.8863, 0.2153], ["O", 0.6057, 0.1179, 0.5099], ["Y", 0.4563, 0.2032, 0.4102], ["Y", 0.9877, 0.1691, 0.0773], ["Ta", 0.1198, 0.383, 0.2689], ["Ta", 0.1596, 0.2305, 0.512], ["O", 0.6852, 0.0861, 0.0967], ["O", 0.1901, 0.5353, 0.3598], ["O", 0.169, 0.1567, 0.9218], ["O", 0.5438, 0.8505, 0.4968], ["O", 0.3038, 0.0227, 0.8184], ["O", 0.3495, 0.6878, 0.421], ["O", 0.4509, 0.2795, 0.7466], ["O", 0.7342, 0.2091, 0.7852], ["O", 0.2541, 0.3445, 0.8082], ["O", 0.3485, 0.2799, 0.0108], ["Y", 0.9558, 0.0125, 0.373], ["Ta", 0.8719, 0.3021, 0.4268], ["O", 0.5645, 0.9665, 0.7136], ["O", 0.0826, 0.9931, 0.0733], ["Y", 0.0826, 0.5684, 0.5215], ["O", 0.343, 0.8148, 0.2427], ["O", 0.8371, 0.2961, 0.0896], ["O", 0.9643, 0.3118, 0.864], ["O", 0.6891, 0.6852, 0.815], ["O", 0.456, 0.3796, 0.4985], ["O", 0.8838, 0.0422, 0.1979], ["O", 0.3697, 0.5321, 0.9642], ["O", 0.3084, 0.203, 0.5739], ["O", 0.0807, 0.9623, 0.7286], ["O", 0.0668, 0.2414, 0.6647], ["O", 0.2672, 0.4628, 0.1756], ["O", 0.5301, 0.1996, 0.2287], ["O", 0.2017, 0.4179, 0.5971], ["O", 0.1184, 0.4838, 0.9182], ["O", 0.6905, 0.654, 0.3356], ["O", 0.4921, 0.1335, 0.8992], ["Ta", 0.2578, 0.4262, 0.0081], ["Ta", 0.7697, 0.6783, 0.964], ["O", 0.7553, 0.2585, 0.3149], ["O", 0.8941, 0.1606, 0.506], ["O", 0.4132, 0.7803, 0.7931], ["Ta", 0.3992, 0.8588, 0.4172], ["O", 0.0039, 0.2432, 0.2822], ["Ta", 0.3061, 0.6302, 0.2673], ["Ta", 0.8102, 0.7435, 0.4184], ["O", 0.6266, 0.4402, 0.7893], ["Ta", 0.2083, 0.8816, 0.1292], ["O", 0.4134, 0.5385, 0.6927], ["O", 0.138, 0.7261, 0.6242], ["O", 0.6144, 0.3157, 0.0053], ["O", 0.7848, 0.8481, 0.9951], ["Ta", 0.1238, 0.8822, 0.5866], ["O", 0.8601, 0.8067, 0.2384], ["O", 0.5094, 0.9068, 0.9852], ["O", 0.7988, 0.6798, 0.5677], ["Y", 0.7843, 0.5317, 0.6985], ["O", 0.4197, 0.0122, 0.3495]]}, "structure_after_r2scan": {"lattice_angstrom": [[11.593, -0.029, 0.199], [-0.029, 10.805, 0.118], [0.199, 0.118, 11.032]], "sites_fractional": [["O", 0.6354, 0.4317, 0.2031], ["O", 0.9836, 0.8694, 0.4875], ["Ta", 0.7844, 0.9204, 0.1403], ["Ta", 0.122, 0.0093, 0.8913], ["O", 0.7562, 0.9857, 0.6778], ["O", 0.133, 0.3102, 0.1111], ["O", 0.7789, 0.6069, 0.1062], ["O", 0.8219, 0.395, 0.5379], ["Ta", 0.6838, 0.2623, 0.1645], ["Ta", 0.3299, 0.2028, 0.8187], ["O", 0.2359, 0.2735, 0.3721], ["Y", 0.9331, 0.4895, 0.0308], ["O", 0.2725, 0.9021, 0.5341], ["Ta", 0.0295, 0.6994, 0.2165], ["O", 0.9893, 0.4854, 0.7074], ["O", 0.3607, 0.9676, 0.053], ["Ta", 0.3599, 0.4245, 0.6293], ["O", 0.844, 0.5792, 0.8812], ["O", 0.0225, 0.5058, 0.2073], ["O", 0.1952, 0.6897, 0.1485], ["Y", 0.8859, 0.1103, 0.7254], ["O", 0.9611, 0.6484, 0.3776], ["O", 0.9655, 0.0564, 0.9102], ["Ta", 0.6333, 0.6012, 0.197], ["Y", 0.5165, 0.9962, 0.1611], ["O", 0.1049, 0.8697, 0.2468], ["Ta", 0.0778, 0.3704, 0.7905], ["O", 0.1205, 0.0732, 0.4879], ["O", 0.4682, 0.6006, 0.2271], ["O", 0.0396, 0.3653, 0.4457], ["O", 0.5938, 0.6513, 0.0218], ["O", 0.9787, 0.6969, 0.067], ["Ta", 0.6322, 0.9607, 0.5793], ["Ta", 0.6005, 0.2809, 0.8351], ["Y", 0.4913, 0.6186, 0.842], ["O", 0.1688, 0.8465, 0.955], ["O", 0.7437, 0.8903, 0.4554], ["Ta", 0.4543, 0.9374, 0.8707], ["O", 0.6481, 0.8427, 0.2028], ["O", 0.5794, 0.1082, 0.5201], ["Y", 0.4497, 0.2012, 0.4064], ["Y", 0.9846, 0.1873, 0.0704], ["Ta", 0.1281, 0.379, 0.2726], ["Ta", 0.1581, 0.2364, 0.5302], ["O", 0.7016, 0.0763, 0.1283], ["O", 0.1784, 0.5413, 0.3565], ["O", 0.1557, 0.1877, 0.8635], ["O", 0.523, 0.8421, 0.4913], ["O", 0.2946, 0.0233, 0.8238], ["O", 0.3388, 0.6784, 0.4238], ["O", 0.4532, 0.3172, 0.736], ["O", 0.7379, 0.2325, 0.7672], ["O", 0.2563, 0.3775, 0.8001], ["O", 0.3403, 0.2642, 0.9797], ["Y", 0.9892, 0.0153, 0.347], ["Ta", 0.8772, 0.2854, 0.4248], ["O", 0.5276, 0.927, 0.7146], ["O", 0.1407, 0.0382, 0.0694], ["Y", 0.0586, 0.5606, 0.5287], ["O", 0.3443, 0.812, 0.2398], ["O", 0.8345, 0.3149, 0.1018], ["O", 0.9594, 0.3179, 0.8961], ["O", 0.6711, 0.6981, 0.7948], ["O", 0.4342, 0.3851, 0.4864], ["O", 0.907, 0.0338, 0.176], ["O", 0.3729, 0.5252, 0.9701], ["O", 0.2891, 0.2053, 0.6252], ["O", 0.0669, 0.9631, 0.7279], ["O", 0.044, 0.2411, 0.6667], ["O", 0.2745, 0.4553, 0.1811], ["O", 0.5351, 0.196, 0.2316], ["O", 0.1966, 0.4233, 0.59], ["O", 0.1175, 0.4798, 0.935], ["O", 0.702, 0.6418, 0.3498], ["O", 0.4855, 0.1344, 0.8503], ["Ta", 0.2587, 0.4158, 0.0052], ["Ta", 0.7398, 0.6976, 0.9435], ["O", 0.7527, 0.2541, 0.3246], ["O", 0.8901, 0.137, 0.5048], ["O", 0.3946, 0.7816, 0.8756], ["Ta", 0.384, 0.8526, 0.4201], ["O", 0.9992, 0.2344, 0.2837], ["Ta", 0.3106, 0.6242, 0.265], ["Ta", 0.816, 0.738, 0.4243], ["O", 0.6215, 0.4511, 0.8002], ["Ta", 0.2247, 0.8832, 0.1086], ["O", 0.4091, 0.5747, 0.6714], ["O", 0.1227, 0.7212, 0.6218], ["O", 0.6201, 0.2826, 0.0002], ["O", 0.8052, 0.8546, 0.9855], ["Ta", 0.112, 0.8838, 0.584], ["O", 0.879, 0.8166, 0.2578], ["O", 0.5723, 0.9295, 0.9754], ["O", 0.8308, 0.6623, 0.5744], ["Y", 0.7875, 0.5142, 0.7027], ["O", 0.4073, 0.0109, 0.34]]}, "run_times": ["r²SCAN and HSE06 on the channel's crystal in our DFT code (8 atoms): 44 s on 16 vCPUs (Intel Xeon).", "melt, quench and vibrations of the glass with PET-MAD, 6 runs (96 atoms): 1,650 to 1,811 s each on 4 vCPUs (AMD EPYC).", "r²SCAN relaxation of the glass in our DFT code, 6 runs (96 atoms): 253 to 549 s each on 16 vCPUs (AMD EPYC, Intel Xeon).", "levels of the glass in our DFT code, once with HSE06 and twice with dielectric-dependent PBE0, 6 runs (96 atoms): 205 to 773 s each on 16 vCPUs (AMD EPYC, Intel Xeon).", "melt and quench of the insulator on the channel with PET-MAD, 10 runs (232 atoms): 1,030 to 1,178 s each on 16 vCPUs (AMD EPYC).", "r²SCAN relaxation of the stack in our DFT code, 10 runs (232 atoms): 278 to 1,105 s each on 16 vCPUs (AMD EPYC, Intel Xeon)."]}